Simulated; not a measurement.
{"formula": "HfNbO4", "space_group": "I4_1md", "property": "quasiparticle band gap", "method": {"name": "G₀W₀ from HSE06, without phonons or spin–orbit coupling, but for the values that name the coupling", "program": "VASP 6.6.1", "known_error": "We have no test on such magnets, and in our tests on 15 magnetic insulators of 3d metals, G₀W₀ from HSE06 was within 0.45 eV of the measured gap, mostly an optical one, in five of divalent manganese, and 0.8 to 1.8 eV too wide in the others, but in one more, which r²SCAN leaves nearly without a gap, it was 1.1 eV too narrow."}, "notes": ["Whether the gap is direct is judged in the zone of the magnetic cell, which is twice as large as the crystal's primitive cell and folds its bands.", "VASP gives the quasiparticle levels, in the ground state's magnetic order, and our own scripts extrapolate them in k-points and basis and interpolate them between k-points.", "The remaining notes are on the crystal's structure and ground state.", "r²SCAN can choose the wrong magnetic order, or give one to a crystal that really has none."], "caution": "Some of these results are doubtful; see the notes after them.", "structure": {"cell": {"a": 6.786, "c": 6.414}, "sites": [["Hf", "4a", 0, 0, 0], ["Nb", "4a", 0, 0, 0.5034], ["O", "8b", 0, 0.2944, 0.4991], ["O", "8b", 0, 0.3047, 0.0039]], "relaxed_in": "r²SCAN", "starting_structure": "a calculated one from the Alexandria database"}, "values": {"band_gap_eV": 2.09, "gap_type": "indirect, but nearly direct", "least_direct_gap_eV": 2.11, "numerical_error_eV": 0.17, "band_gap_with_spin_orbit_eV": 2.07, "band_gap_in_HSE06_eV": 1.52, "quasiparticle_weight_at_valence_top": 0.79, "quasiparticle_weight_at_conduction_bottom": 0.8}, "ground_state": {"method": "r²SCAN", "program": "our DFT code", "energy_above_hull_meV_per_atom": 87, "band_gap_eV": 0.3, "band_gap_with_spin_orbit_eV": 0.3, "magnetic_order": "antiferromagnetic"}, "notes_on_the_results": {"notes": ["Other k-points, in another valley or along a flat band, lie so near an edge in energy that whether the gap is direct is too close to tell.", "By their charge within the atoms' spheres, the states at the top are 59% Nb d and 16% O p, and those at the bottom 58% Nb d. In these runs HSE06's own gap is 1.52 eV. The electrons' permittivity ε∞, in the RPA on HSE06's orbitals, is 4.4 on the finest mesh. The quasiparticles' weights Z are 0.79 at the top and 0.80 at the bottom.", "Convergence: meshes of 3 and 8 k-points, with the screening and the empty bands cut off at 100 eV, put the two edge states 1.95 eV apart. Extrapolating the mesh changes that by +0.01 eV, and extrapolating the basis by +0.13 eV. These steps are numerical, and only their sum is G₀W₀'s gap. The basis's effect was found by G₀W₀ from r²SCAN+U on a coarse mesh, in the chemical cell with parallel spins, with cutoffs of up to 370 eV, and carried to these states by a fit on their orbitals. The gap's numerical error is about ±0.17 eV, mostly from the basis.", "With spin–orbit coupling and the spins along c, the gap is 2.07 eV. The shifts are those of like states in self-consistent r²SCAN+U, at the edges' k-points and others near them in energy. That run has a U of 4 eV, starts from the collinear filling of the d orbitals, and tries no other.", "HSE06 can hold up moments and open a false gap in a compound of a 4d or 5d metal that is really a metal, as many ruthenates and molybdates are.", "The remaining notes are on the crystal's structure and ground state.", "Against the structure on which the magnetic orders were first compared, the lowest one's relaxation strains the crystal by up to 1.0% and shifts atoms by up to 0.07 Å."]}, "run_times": {"this_property": ["Our DFT code, r²SCAN single point with band energies (24 atoms, 128 k-points, bands at 1 k-point, spin-polarised): 1.8 min on 4 vCPUs (Intel Xeon Platinum 8488C).", "Our DFT code, HSE06 single point with band energies (24 atoms, 30 k-points, bands at 6 k-points, spin-polarised): 2.3 min on 16 vCPUs (AMD EPYC)."]}}